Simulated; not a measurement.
{"formula": "C2H12ClNNa2O8P2", "space_group": "P2_1/m", "property": "one free layer's structure and bands, and the energy to peel it off the crystal", "method": {"name": "r²SCAN+rVV10, with HSE06 for the gap that is marked so", "program": "dft", "known_error": "In our tests its exfoliation energies lay within the wide scatter of measurements for three crystals and 35% under the one measurement for a fourth, the gaps of 11 monolayers were on average a fifth narrower than tunnelling spectra give on a substrate (which itself narrows them), and the ionisation energies of three dichalcogenides were within 0.15 eV of the usual values on a substrate, so that with the narrow gaps their affinities came out 0.4 to 0.6 eV too large, while wide-gap BN's ionisation energy was 1.5 eV too small. Those tests were all without HSE06."}, "notes": ["The layers touch through hydrogen atoms and may be held by hydrogen bonds, which hold none of the crystals in our tests.", "The layer's values leave out spin–orbit coupling.", "The shortest contact between the crystal's layers is O–H.", "The layer was relaxed with about 14 Å of vacuum between its images, keeping its symmetry, and wasn't tested for distortions or unstable vibrations. Its cell is converged to about 0.3% by its stress, with any steps made between relaxations in fixed cells.", "The space group and the ground state are the bulk crystal's, as are the sizes of the errors in the later notes, though their warnings about the method hold for the layer too.", "The remaining notes are on the crystal's structure and ground state.", "The gap in r²SCAN+rVV10 is typically 20 to 30% too narrow, by our tests."], "caution": "Some of these results are doubtful; see the notes after them.", "structure": {"free_layer": {"layer_group_in_its_standard_setting": "p2_1/m11", "cell": {"a": 5.443, "b": 10.302, "gamma": 90.0}, "columns": ["element", "x", "y", "height_Å"], "atoms": [["Na", 0.6672, 0.25, -0.083], ["Na", 0.0, 0.0, 0.0], ["Na", 0.0, 0.5, 0.0], ["Na", 0.3328, 0.75, 0.083], ["C", 0.035, 0.75, -5.147], ["C", 0.0788, 0.75, -3.636], ["C", 0.9212, 0.25, 3.636], ["C", 0.965, 0.25, 5.147], ["P", 0.245, 0.6007, -3.135], ["P", 0.245, 0.8993, -3.135], ["P", 0.755, 0.1007, 3.135], ["P", 0.755, 0.3993, 3.135], ["O", 0.4739, 0.5876, -3.943], ["O", 0.4739, 0.9124, -3.943], ["O", 0.0492, 0.0107, -3.562], ["O", 0.0492, 0.4893, -3.562], ["O", 0.2599, 0.5952, -1.639], ["O", 0.2599, 0.9049, -1.639], ["O", 0.6864, 0.0628, -1.44], ["O", 0.6864, 0.4372, -1.44], ["O", 0.3136, 0.5628, 1.44], ["O", 0.3136, 0.9372, 1.44], ["O", 0.7401, 0.0951, 1.639], ["O", 0.7401, 0.4048, 1.639], ["O", 0.9508, 0.5107, 3.562], ["O", 0.9508, 0.9893, 3.562], ["O", 0.5261, 0.0876, 3.943], ["O", 0.5261, 0.4124, 3.943], ["N", 0.8336, 0.75, -2.958], ["N", 0.1664, 0.25, 2.958], ["H", 0.2103, 0.75, -5.67], ["H", 0.9286, 0.6648, -5.44], ["H", 0.9286, 0.8352, -5.44], ["H", 0.0825, 0.0432, -4.446], ["H", 0.0825, 0.4568, -4.446], ["H", 0.7267, 0.6711, -3.266], ["H", 0.7267, 0.8289, -3.266], ["H", 0.7486, 0.0592, -2.344], ["H", 0.7486, 0.4408, -2.344], ["H", 0.8466, 0.75, -1.917], ["H", 0.5327, 0.0138, -1.458], ["H", 0.5327, 0.4862, -1.458], ["H", 0.4673, 0.5138, 1.458], ["H", 0.4673, 0.9862, 1.458], ["H", 0.1534, 0.25, 1.917], ["H", 0.2514, 0.5592, 2.344], ["H", 0.2514, 0.9408, 2.344], ["H", 0.2733, 0.1711, 3.266], ["H", 0.2733, 0.3289, 3.266], ["H", 0.9175, 0.5432, 4.446], ["H", 0.9175, 0.9568, 4.446], ["H", 0.0714, 0.1648, 5.44], ["H", 0.0714, 0.3352, 5.44], ["H", 0.7897, 0.25, 5.67], ["Cl", 0.1775, 0.25, -0.227], ["Cl", 0.8225, 0.75, 0.227]], "relaxed_in": "r²SCAN+rVV10"}, "bulk_crystal": {"cell": {"a": 5.454, "b": 10.269, "c": 10.202, "beta": 104.71}, "sites": [["Na", "2a", 0, 0, 0], ["Na", "2e", 0.3293, 0.25, 0.9916], ["C", "2e", 0.2373, 0.25, 0.3669], ["C", "2e", 0.2625, 0.25, 0.52], ["P", "4f", 0.3741, 0.0987, 0.317], ["O", "4f", 0.2025, 0.5102, 0.3581], ["O", "4f", 0.2434, 0.0636, 0.8537], ["O", "4f", 0.3381, 0.0953, 0.1665], ["O", "4f", 0.3546, 0.5885, 0.5992], ["N", "2e", 0.9602, 0.25, 0.296], ["H", "2e", 0.4614, 0.25, 0.5759], ["H", "2e", 0.9253, 0.25, 0.1903], ["H", "4f", 0.1308, 0.6707, 0.6736], ["H", "4f", 0.1241, 0.0577, 0.7655], ["H", "4f", 0.1722, 0.1638, 0.5494], ["H", "4f", 0.265, 0.5429, 0.4558], ["H", "4f", 0.3933, 0.0144, 0.8476], ["Cl", "2e", 0.8106, 0.25, 0.9749]], "relaxed_in": "r²SCAN+rVV10", "starting_structure": "a measured one from the Crystallography Open Database"}}, "values": {"exfoliation_energy_meV_per_Å2": 49.2, "exfoliation_energy_meV_per_atom": 49, "exfoliation_energy_without_relaxing_the_layer_meV_per_Å2": 62.0, "layer_band_gap_eV": 5.33, "layer_gap_is_direct": true, "layer_valence_top_at": "Γ", "layer_conduction_bottom_at": "Γ", "layer_band_gap_hse06_eV": 5.82, "layer_ionisation_energy_eV": 6.03, "layer_electron_affinity_eV": 0.7, "layer_magnetic_order": "none", "layer_thickness_between_outermost_nuclei_Å": 11.34, "layer_strain_when_freed_percent": {"least": -0.2, "greatest": 0.3}, "layer_spacing_in_the_crystal_Å": 9.87, "shortest_contact_between_layers_Å": 1.49}, "ground_state": {"method": "r²SCAN+rVV10", "program": "dft", "energy_above_hull_meV_per_atom": 76, "magnetic_order": "none"}, "notes_on_the_results": {"notes": ["Where the edges lie is less sure than the gap, since other valleys may come close.", "In HSE06, by the DFT code, at the same positions and without spin–orbit coupling, the layer's gap is 5.82 eV, direct or nearly so. The crystal's gap in HSE06 is 6.98 eV.", "The lowest empty level lies so near the vacuum's that it may be a diffuse state, which spreads out from the layer's faces. Its depth, and so the gap and the affinity, can depend much on the functional."]}, "run_times": {"this_property": ["r²SCAN+rVV10 single point, 10 runs (56 atoms): from 11 s (45 k-points) to 15 s (15 k-points, cell with vacuum) on 16 vCPUs (AMD EPYC), summing to 2.0 min.", "r²SCAN+rVV10 relaxation in a fixed cell, 6 runs (56 atoms): from 26 s (45 k-points, 10 steps) to 43 s (15 k-points, cell with vacuum, 8 steps) on 16 vCPUs (AMD EPYC), summing to 3.3 min.", "r²SCAN+rVV10 single point with band energies, 2 runs (56 atoms, 15 k-points, cell with vacuum): 23 s (bands at 10 k-points) and 45 s (bands at 38 k-points) on 16 vCPUs (AMD EPYC).", "HSE06 single point with band energies (56 atoms, 6 k-points, bands at 1 k-point, cell with vacuum): 44 s on 32 vCPUs (AMD EPYC).", "HSE06 single point (56 atoms, 12 k-points): 17 s on 16 vCPUs (AMD EPYC).", "Together these used 2.2 vCPU-hours."]}}